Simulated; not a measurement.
{"formula": "Ag2BO2F", "space_group": "Cmcm", "property": "Seebeck coefficient against doping and temperature", "of": {"carriers": "electrons"}, "method": {"name": "Boltzmann equation at a constant relaxation time, on HSE06's bands with spin–orbit coupling, as our own script fitted them to its levels and r²SCAN's", "program": "The DFT code and BoltzTraP2 26.3.1", "known_error": "In our only tests with gaps over 1 eV in r²SCAN, on three oxides and TiCoSb, whose gaps reach 2.2 eV, it fell short of all 14 measured coefficients, typically by a third."}, "notes": ["BoltzTraP2 interpolated the bands from 106 k-points that symmetry leaves distinct, and misses further points near the edges by about 1 meV.", "Each mass is that of one parabolic band with as many electrons and the same conductivity or Seebeck coefficient.", "The values without an axis are for grains of all orientations side by side.", "While one sign of carrier conducts, the coefficient depends on how the relaxation time changes with energy, and not on its length. The second set of values has scattering in proportion to the density of states, which in doped crystals missed measurements by more, nearly always falling short, and sometimes had the wrong sign.", "The highest power factor is sought among the dopings of 10¹⁷ to 10²¹ per cm³ that give the coefficient the carriers' own sign, and leave the Fermi level within 0.5 eV of the gap.", "Doping only moves the Fermi level in the static crystal's bands, which is crude at 10²¹ per cm³. Phonon drag and polarons are left out, and whether the crystal can be so doped or so heated isn't calculated.", "The remaining notes are on the crystal's structure and ground state.", "r²SCAN puts Cu's and Ag's filled d levels too high, so such a compound's gap is typically 0.8 to 1.5 eV too narrow, and can close."], "structure": {"cell": {"a": 10.255, "b": 6.359, "c": 5.528}, "sites": [["Ag", "8g", 0.2227, 0.0675, 0.25], ["B", "4c", 0, 0.6891, 0.25], ["O", "8g", 0.1177, 0.7819, 0.25], ["F", "4c", 0, 0.4713, 0.25]], "relaxed_in": "r²SCAN", "starting_structure": "a calculated one from the Alexandria database"}, "values": {"net_doping_per_cm3": [1e+18, 1e+19, 1e+20, 1e+21], "seebeck_coefficient_microvolt_per_K": {"300 K": [-463, -268, -102, -24], "600 K": [-553, -356, -171, -49], "900 K": [-606, -409, -218, -72]}, "seebeck_coefficient_with_scattering_by_density_of_states_microvolt_per_K": {"300 K": [-414, -223, -72, -12], "600 K": [-505, -309, -131, -27], "900 K": [-558, -360, -173, -42]}, "seebeck_coefficient_by_axis_microvolt_per_K": {"a": {"300 K": [-462, -268, -102, -24], "600 K": [-552, -356, -170, -48], "900 K": [-605, -408, -217, -71]}, "b": {"300 K": [-462, -268, -102, -24], "600 K": [-552, -356, -170, -48], "900 K": [-606, -408, -217, -71]}, "c": {"300 K": [-464, -269, -103, -26], "600 K": [-555, -358, -173, -53], "900 K": [-610, -412, -221, -77]}}, "conductivity_over_relaxation_time_1e18_per_ohm_m_s": {"300 K": [0.037, 0.37, 3.7, 33], "600 K": [0.037, 0.36, 3.6, 32], "900 K": [0.036, 0.36, 3.5, 32]}, "conductivity_over_relaxation_time_by_axis_1e18_per_ohm_m_s": {"a": {"300 K": [0.045, 0.45, 4.4, 39], "600 K": [0.044, 0.44, 4.3, 38], "900 K": [0.043, 0.43, 4.2, 38]}, "b": {"300 K": [0.046, 0.46, 4.5, 40], "600 K": [0.045, 0.45, 4.4, 39], "900 K": [0.044, 0.44, 4.3, 39]}, "c": {"300 K": [0.021, 0.21, 2.1, 19], "600 K": [0.021, 0.21, 2.0, 19], "900 K": [0.02, 0.2, 2.0, 19]}}, "fermi_level_above_the_conduction_band_bottom_eV": {"300 K": [-0.07, -0.01, 0.09, 0.43], "600 K": [-0.2, -0.08, 0.07, 0.42], "900 K": [-0.35, -0.17, 0.03, 0.42]}, "conductivity_mass_in_electron_masses": {"300 K": [0.75, 0.75, 0.77, 0.87], "600 K": [0.77, 0.77, 0.78, 0.87], "900 K": [0.79, 0.79, 0.8, 0.88]}, "seebeck_mass_in_electron_masses": {"300 K": [0.79, 0.79, 0.8, 0.81], "600 K": [0.79, 0.79, 0.8, 0.82], "900 K": [0.8, 0.8, 0.8, 0.83]}, "highest_power_factor_over_relaxation_time_1e10_W_per_m_K2_s": {"300 K": 3.9, "600 K": 11, "900 K": 20}, "doping_at_that_power_factor_per_cm3": {"300 K": 6e+19, "600 K": 2e+20, "900 K": 3e+20}, "seebeck_coefficient_at_that_power_factor_microvolt_per_K": {"300 K": -130, "600 K": -134, "900 K": -137}, "gap_of_these_bands_eV": 2.63}, "ground_state": {"method": "r²SCAN", "program": "dft", "energy_above_hull_meV_per_atom": 89, "magnetic_order": "none"}, "notes_on_the_results": {"notes": ["The bands are r²SCAN's, corrected by a fit to HSE06's own levels at 38 k-points. Near the edges the fit misses a point that is left out of it by about 1 meV, on average.", "The bands have a gap of 2.63 eV, against a gap of 1.51 eV in r²SCAN with spin–orbit coupling.", "Within 0.3 eV of their bottom, the conduction bands have minima at Γ (one valley)."]}, "run_times": {"this_property": ["r²SCAN+SOC single point with band energies, 4 runs (12 atoms, 48 k-points): from 9 s (bands at 8 k-points) to 18 s (bands at 70 k-points) on 16 vCPUs (Intel Xeon), summing to 48 s.", "Gaussian-process model of a hybrid's correction to the bands, 3 runs: 1 to 2 s each on 4 vCPUs (Intel Xeon), summing to 4 s.", "HSE06+SOC single point with band energies, 2 runs (12 atoms, 3×3×3 k-mesh, light settings): 33 s (bands at 12 k-points) and 72 s (bands at 18 k-points) on 16 vCPUs.", "BoltzTraP2, band interpolation and Boltzmann transport (12 atoms, 6 bands, 106 irreducible k-points): 6 s on 4 vCPUs (Intel Xeon).", "BoltzTraP2, band interpolation and search for valleys (12 atoms, 6 bands, 106 irreducible k-points): 2 s on 4 vCPUs (Intel Xeon).", "Together these used 42 vCPU-minutes."]}}